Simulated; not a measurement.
{"material": "amorphous Ti₄₂Ta₃₀Ge₂₈ oxide", "family": "optical oxide films and glasses", "design": {"base": "Ti", "second": "Ta", "second_percent": 30, "third": "Ge", "third_percent": 28, "fourth": null, "fourth_percent": 0}, "nominal_atomic_percent": {"Ge": 8.89, "O": 68.25, "Ta": 9.52, "Ti": 13.33}, "method": "One cell of this glass, which learned potentials quenched from the melt and DFT then relaxed. One cell's values scatter about the glass's. Springs kept the hot anions from pairing. So fast a quench leaves more disorder than a real glass has, and the composition may really crystallise or unmix. VASP then calculated the cells in r²SCAN+rVV10 at one k-point, without spin. A cell counts as relaxed if no force is over 0.15 eV/Å. A learned potential proposes how the ions follow a strain or a field, and directions in which it slides are pinned. That can leave one cell's modulus a fifth too high. The moduli are Voigt's averages, an upper bound. Neighbours are counted within 1.32 times the cation's usual distance to its three nearest anions, and their means are over the cations. The mean bond length averages each kind of bond's median. The formation energy is from the elements' crystals and molecules, whose runs had their own cutoff and k-meshes, with no correction. The electrons' responses are plain r²SCAN's. The spectrum is of independent electrons on a finer mesh, with the empty bands raised by HSE06's shift. Tauc's line is fitted where α is 30,000 to 200,000 per cm, and no gap is given where it ends well below the cells' lowest transitions. The index is at 633 nm, from ε∞ in a finite field, with that spectrum's dispersion.", "check_against_measurements": {"summary": "Against measurements on dense films and bulk glasses of oxides and oxynitrides, this method's mean error, and its root-mean-square error in a change, were: density 1% low and 5% (45 cases); Young's modulus 18% low and 21% (29 cases); index 1% high and 3% (34 cases); dielectric constant κ 3% low and 37% (76 cases); Tauc gap 13% low and 23% (31 cases, and 1 with no value). Over amorphous materials of all sorts, they were 1% high and 2% for 50 bond lengths, and 1% high and 13% for 53 coordination numbers. No formation energy or thermal conductivity was compared.", "properties": {"density": {"bar": "met", "least_change_taken_as_resolved": "12%"}, "Young's modulus": {"bar": "missed, with an error in a change of 21% (23% among films), against a bar of 11% and 64% for predicting no change", "least_change_taken_as_resolved": "26%"}, "refractive index": {"bar": "missed, with an error in a change of 4.1% among films, against a bar of 3.5% and 19% for predicting no change", "least_change_taken_as_resolved": "7%"}, "dielectric constant κ": {"bar": "missed, with an error in a change of 37% (45% among films), against a bar of 15% and 90% for predicting no change", "least_change_taken_as_resolved": "57%"}, "Tauc gap": {"bar": "missed, with an error in a change of 23%, against a bar of 9% and 39% for predicting no change", "least_change_taken_as_resolved": "26%"}, "mean bond length": {"bar": "missed, with an error in a change of 2.7% among films, against a bar of 2% and 22% for predicting no change", "least_change_taken_as_resolved": "4%"}, "mean coordination number": {"bar": "missed, with an error in a change of 13% (15% among films), against a bar of 10% and 69% for predicting no change", "least_change_taken_as_resolved": "17%"}}}, "atoms_in_the_cell": {"Ge": 9, "O": 71, "Ta": 10, "Ti": 14}, "density_g_per_cm3": 5.232, "mean_coordination": 5.091, "mean_bond_length_angstrom": 1.893, "formation_energy_ev_per_atom": -2.78, "static_dielectric_constant": 16.467, "refractive_index": 2.095, "tauc_gap_ev": 4.475, "electronic_dielectric_constant": 4.201, "hse06_gap_between_levels_at_gamma_ev": 4.444, "failures": ["It gave no elastic constants. They came out unstable, which this method's noise can cause."], "structure_from_the_learned_potential": {"cubic_cell_side_angstrom": 11.141, "positions_angstrom": {"Ge": [[2.271, 5.417, 4.033], [3.356, 0.076, 5.277], [0.428, 0.66, 10.33], [4.588, 4.395, 5.519], [1.806, 2.955, 6.126], [4.809, 4.551, 10.232], [5.592, 0.154, 7.35], [10.767, 2.874, 1.329], [10.516, 9.022, 5.336]], "O": [[2.38, 9.905, 4.656], [7.552, 4.341, 2.398], [3.927, 1.947, 2.396], [1.314, 8.008, 9.687], [2.003, 5.974, 7.958], [0.207, 2.272, 5.52], [9.769, 4.214, 0.798], [0.322, 7.914, 6.294], [6.728, 10.031, 7.646], [4.143, 8.569, 10.303], [2.005, 1.174, 10.909], [1.316, 4.545, 5.289], [9.948, 6.819, 9.403], [2.395, 6.775, 5.197], [5.123, 7.318, 1.463], [3.788, 4.586, 3.918], [9.027, 9.15, 6.24], [6.621, 1.861, 3.391], [8.165, 1.14, 9.31], [8.645, 4.018, 4.78], [3.447, 3.738, 6.667], [1.159, 5.772, 2.791], [4.866, 6.035, 6.101], [2.716, 1.671, 5.298], [9.636, 11.017, 2.751], [10.955, 1.004, 8.729], [11.081, 6.628, 0.462], [6.547, 6.372, 3.59], [11.023, 10.685, 5.308], [6.146, 3.722, 5.372], [0.884, 4.545, 10.08], [3.647, 3.378, 9.667], [8.112, 5.393, 10.597], [9.286, 9.29, 9.511], [1.465, 8.322, 2.409], [4.087, 8.0, 3.759], [8.697, 2.704, 6.881], [10.445, 1.547, 0.225], [7.292, 8.474, 1.662], [1.047, 1.009, 3.066], [5.309, 0.993, 8.85], [6.883, 7.817, 10.219], [9.953, 2.431, 2.8], [5.107, 9.757, 2.01], [3.586, 8.04, 7.518], [7.296, 10.968, 2.161], [5.591, 5.624, 9.063], [10.597, 5.302, 6.917], [6.376, 1.191, 6.208], [9.908, 8.615, 1.152], [10.259, 8.53, 3.666], [4.02, 10.753, 6.822], [5.551, 4.703, 0.681], [7.442, 7.667, 7.842], [8.748, 1.286, 4.56], [7.777, 2.135, 0.826], [1.339, 3.107, 7.82], [4.696, 11.131, 4.152], [9.599, 6.195, 2.9], [1.317, 3.113, 1.565], [6.661, 10.286, 10.449], [5.331, 0.969, 0.602], [9.704, 3.672, 9.258], [3.349, 5.821, 10.127], [7.831, 5.051, 7.808], [6.342, 3.174, 10.117], [0.349, 10.113, 10.692], [2.776, 10.696, 1.847], [5.809, 8.377, 5.407], [8.357, 6.421, 5.541], [7.677, 8.886, 4.017]], "Ta": [[7.364, 4.031, 0.615], [10.654, 8.414, 10.517], [5.673, 8.666, 0.372], [3.008, 7.467, 9.247], [6.482, 1.246, 10.281], [10.282, 5.2, 10.309], [2.316, 1.404, 1.671], [10.72, 1.08, 4.257], [5.423, 0.596, 2.504], [6.011, 8.075, 3.242]], "Ti": [[7.409, 2.365, 5.367], [8.282, 1.313, 2.586], [8.965, 4.706, 6.496], [8.2, 5.483, 3.725], [8.774, 9.382, 2.535], [2.233, 4.262, 8.898], [2.836, 9.254, 2.969], [7.532, 9.245, 9.122], [4.125, 7.596, 5.799], [0.953, 6.232, 6.499], [7.628, 8.062, 6.007], [11.104, 7.133, 2.285], [7.261, 6.21, 9.042], [9.462, 2.076, 8.487]]}}, "structure_relaxed_by_dft": {"cubic_cell_side_angstrom": 11.066, "positions_angstrom": {"Ge": [[2.177, 5.438, 3.945], [3.231, 11.018, 5.297], [0.511, 0.712, 10.161], [4.584, 4.255, 5.095], [1.84, 2.844, 6.021], [4.57, 4.92, 10.516], [5.523, 0.281, 7.326], [10.752, 2.888, 1.28], [10.477, 8.942, 5.383]], "O": [[2.428, 9.604, 4.635], [7.555, 4.094, 2.457], [3.919, 1.931, 2.476], [1.365, 8.043, 9.581], [2.11, 5.831, 8.052], [0.08, 2.537, 5.491], [9.638, 4.164, 0.734], [0.353, 7.886, 6.42], [6.668, 10.06, 7.568], [4.177, 8.616, 10.159], [2.095, 1.203, 10.743], [1.572, 4.577, 5.417], [10.04, 6.851, 9.208], [2.212, 6.851, 5.053], [5.056, 7.285, 1.355], [3.709, 4.696, 3.575], [8.96, 9.061, 6.252], [6.634, 1.767, 3.439], [8.176, 1.05, 9.264], [8.745, 3.983, 4.858], [3.665, 2.997, 5.873], [0.854, 5.636, 2.879], [4.523, 5.788, 5.995], [1.977, 1.15, 5.367], [9.635, 10.922, 2.809], [10.969, 1.067, 8.556], [10.924, 6.605, 0.426], [6.425, 6.202, 3.502], [10.949, 10.615, 5.328], [6.268, 3.884, 5.033], [0.769, 4.368, 10.143], [3.712, 3.539, 9.863], [8.079, 5.46, 10.468], [9.253, 9.278, 9.43], [1.444, 8.155, 2.297], [4.028, 7.795, 3.634], [8.572, 2.653, 6.877], [10.433, 1.633, 0.084], [7.251, 8.374, 1.65], [1.057, 0.978, 2.937], [5.306, 1.1, 8.849], [6.877, 7.822, 10.15], [9.966, 2.404, 2.765], [5.091, 9.671, 2.081], [3.511, 7.944, 7.399], [7.3, 10.84, 2.174], [5.243, 5.878, 9.147], [10.578, 5.29, 6.862], [6.261, 1.346, 6.172], [9.845, 8.618, 1.161], [10.219, 8.42, 3.711], [3.934, 10.775, 6.876], [5.662, 4.74, 0.78], [7.299, 7.634, 7.797], [8.792, 1.305, 4.571], [7.815, 2.04, 0.864], [1.714, 3.07, 7.768], [4.616, 0.06, 4.227], [9.308, 6.196, 2.8], [1.387, 3.112, 1.529], [6.657, 10.252, 10.386], [5.314, 0.988, 0.666], [9.602, 3.767, 8.99], [3.108, 5.973, 10.493], [7.574, 5.038, 7.736], [6.574, 3.18, 10.092], [0.385, 10.11, 10.625], [2.793, 10.583, 1.801], [5.708, 8.185, 5.328], [8.26, 6.348, 5.536], [7.604, 8.764, 4.014]], "Ta": [[7.467, 3.976, 0.607], [10.621, 8.414, 10.437], [5.668, 8.687, 0.344], [3.036, 7.435, 9.197], [6.511, 1.281, 10.281], [10.14, 5.248, 10.165], [2.371, 1.379, 1.608], [10.805, 1.122, 4.3], [5.397, 0.558, 2.56], [5.952, 7.927, 3.185]], "Ti": [[7.398, 2.379, 5.282], [8.325, 1.262, 2.621], [8.92, 4.625, 6.588], [8.062, 5.325, 3.737], [8.694, 9.328, 2.544], [2.189, 4.193, 9.068], [2.801, 9.082, 2.883], [7.504, 9.241, 9.003], [3.998, 7.458, 5.687], [1.027, 6.203, 6.557], [7.563, 7.976, 5.933], [10.886, 7.082, 2.294], [7.027, 6.196, 8.971], [9.398, 2.053, 8.431]]}}, "run_times": ["melt and quench on the learned potential PET-MAD-S 1.6 (with VASP's single points, to correct its pressure), 6 runs (97 to 104 atoms): 9,710 to 25,073 s each on 4 vCPUs (AMD EPYC).", "r²SCAN+rVV10 relaxation in VASP, 6 runs (97 to 104 atoms): 878 to 6,551 s each on 16 vCPUs (AMD EPYC, Intel Xeon).", "r²SCAN response to a field in VASP, 4 runs (101 to 104 atoms): 2,247 to 3,206 s each on 16 vCPUs (AMD EPYC).", "r²SCAN+rVV10 force constants in VASP, 4 runs (101 to 104 atoms): 1,187 to 2,050 s each on 16 vCPUs (AMD EPYC).", "r²SCAN+rVV10 elastic constants in VASP, 5 runs (97 to 104 atoms): 1,962 to 2,449 s each on 16 vCPUs (AMD EPYC, Intel Xeon).", "HSE06 levels in VASP, 4 runs (101 to 104 atoms): 313 to 422 s each on 16 vCPUs (AMD EPYC, Intel Xeon).", "r²SCAN optical spectrum in VASP, 4 runs (101 to 104 atoms): 720 to 1,372 s each on 16 vCPUs (AMD EPYC, Intel Xeon).", "r²SCAN+rVV10 elastic constants in VASP, with no result: 1,918 s on 16 vCPUs (Intel Xeon)."]}